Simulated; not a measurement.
{"conductor": "Cu (fcc)", "boundary": "Σ7 (111) twist boundary", "disorientation_deg": 38.2, "guest": "Ni", "series": ["The resistance that guests add to the Σ7 (111) twist boundary of Cu (fcc)", "The resistance that Ni adds to conductors' grain boundaries"], "method": "Landauer transmission at zero bias between two semi-infinite perfect crystals, from plane-wave PAW DFT in our DFT code, in r²SCAN, PBEsol and LAK (the meta-GGA of Lebeda, Aschebrock and Kümmel), all on one structure. The junction's potential comes from a slab of 161 atoms, with about 15 Å or more of each crystal, k-points that span 38 Å or more, a Gaussian smearing of 0.1 eV and no search for lower electronic states. Each crystal's potential comes from a bulk run of its own. The plane waves fade out smoothly around 480 eV in r²SCAN, 360 eV in PBEsol and 570 eV in LAK. The conductance per area, G, is averaged over the electrons' energies at 300 K, with the atoms at rest, and is summed over 1,339 inequivalent k-points in r²SCAN, which the program refined. With G₁ and G₂ the perfect crystals' ballistic conductances, the specific resistance is 1/G − (1/G₁ + 1/G₂)/2, a formula that takes the arriving electrons' directions to be randomised. 1 fΩ m² is 10⁻¹⁵ Ω m². Those sizes and methods are of the cell with 2.58 guests per nm². The clean boundary has the same cutoffs, in its own repeat.", "structure_found_by": "The clean boundary is flat, ordered and at 0 K. 3,445 trials on interatomic potentials, ranked by the learned potential PET-MAD, proposed its forms. r²SCAN relaxed the best in a periodic bicrystal, whose boundaries are about 14 Å apart, and this is the lowest that ended soundly, or the simplest that ties with it. It was then set between two perfect crystals at r²SCAN's lattice, which were held at the offset of that bicrystal's grains, and r²SCAN relaxed the 19 Å between them again, in a slab with about 7 Å or more of each. At 0.86 guests per nm², a learned potential proposed the guest's sites, r²SCAN relaxed 17 of them, and the lowest sound one was taken. Each denser cell starts from that site in a smaller repeat, with no new search, so it needn't be the lowest form at its coverage, and whether it would form wasn't calculated. Every cell was relaxed as a bicrystal with guests at one of its two boundaries, whose grains could part and slide, and then between perfect crystals as the clean one was. The guests are an ordered array, and not a random one. The dilute guest had no moment over 0.1 μB, so no cell has spin.", "tests": "On 15 ordered grain boundaries in 11 conductors, 25 Å of each crystal in the slab changed the resistance by at most 0.5%. Relaxing a region about 10 Å thicker around each of those boundaries changed its resistance by at most 2%. As a second code, SIESTA with TBtrans repeated 200 of our smaller ordered boundaries in PBEsol, on the same structures and by the same formula. Of those, 95 had a guest, and 183 were drawn at random. It gave no result on 2 more. Our DFT code's whole resistance differed from SIESTA's by a median 1.3%, and by at most 20%. In seven null tests, in which the guest was the host's own atom in a shaken supercell, the resistance came within 1.5% of the clean boundary's, and our margin for a real change is twice that. Without the refined run, what the guests add in the main method moved by a median 0.2% of the clean boundary's resistance, and by at most 3%, in 51 cells of 19 cases. A null test at copper's coherent twin was then 3.6% off, so without that run the margin is 7% at a boundary that reflects under a tenth.", "lab_check": "We found no usable measurement of what a known amount of an impurity adds to a boundary's resistance. On elemental metals' clean boundaries this method missed its lab check, as in earlier studies, since real polycrystals resisted up to several times as much.", "the_dilute_site": {"about": "In r²SCAN, PBEsol and RPBE, on r²SCAN's structures, scaled to each method's lattice, at a fixed length and at 0 K. A negative energy favours the boundary over the guest's lowest site in the bulk. In 20 tests, twice the area moved such an energy by about 0.04 eV on average (3 to 6% of the mean size), and by 0.2 eV at most. The lab check above isn't of these energies.", "sort": "in place of Cu", "distance_from_the_boundary's_plane_A": 3.15, "segregation_energy_eV": {"r²SCAN": 0.02, "PBEsol": 0.02, "RPBE": 0.01}}, "by_coverage": [{"guests_per_nm2": 0.86, "guests'_spacing_along_their_rows_and_between_those_A": [11.6, 10.0], "doubts": ["Some of these results are doubtful; see the notes after them."], "results": {"r²SCAN": {"specific_resistance_fOhm_m2": 0.115, "conductance_per_fOhm_m2": 0.9886, "perfect_crystal's_ballistic_conductance_per_fOhm_m2": 1.12, "percent_of_channels_reflected": 11.4, "percent_that_must_reflect_for_want_of_a_channel_at_the_same_wavevector_of_this_cell": 1.0, "program's_estimate_of_the_k_sum's_error_in_the_conductance_percent": 0.2}, "PBEsol": {"specific_resistance_fOhm_m2": 0.117, "conductance_per_fOhm_m2": 0.9857, "perfect_crystal's_ballistic_conductance_per_fOhm_m2": 1.11, "percent_of_channels_reflected": 11.6, "percent_that_must_reflect_for_want_of_a_channel_at_the_same_wavevector_of_this_cell": 1.0, "program's_estimate_of_the_k_sum's_error_in_the_conductance_percent": 0.2}, "LAK": {"specific_resistance_fOhm_m2": 0.116, "conductance_per_fOhm_m2": 0.988, "perfect_crystal's_ballistic_conductance_per_fOhm_m2": 1.12, "percent_of_channels_reflected": 11.5, "percent_that_must_reflect_for_want_of_a_channel_at_the_same_wavevector_of_this_cell": 1.0, "program's_estimate_of_the_k_sum's_error_in_the_conductance_percent": 0.6}}, "clean_boundary's_specific_resistance_fOhm_m2": {"r²SCAN": 0.104, "PBEsol": 0.106, "LAK": 0.105}, "added_resistance_fOhm_m2": {"r²SCAN": 0.011, "PBEsol": 0.012, "LAK": 0.011}, "added_as_percent_of_the_clean": {"r²SCAN": 11, "PBEsol": 11, "LAK": 11}, "agreement": "All 3 methods with a value have it raise the resistance, by 11%.", "in_r²SCAN": {"guest's_neighbours_within_1.25_times_its_shortest_bonds_A": {"Cu": [2.47, 2.5, 2.51, 2.51, 2.51, 2.51, 2.51, 2.52, 2.52, 2.53, 2.53, 2.54]}, "widening_over_the_clean_boundary_A": -0.01, "grains'_slide_from_the_start_A": 0.96, "largest_change_in_a_distance_under_3.5_A_from_the_start_A": 0.86, "guest's_Bader_charge_e": -0.08}, "notes_on_the_results": {"doubts": ["From its start at the searched site the grains slid by 1.0 Å, and neighbours' distances changed by up to 0.9 Å. So the boundary has changed its form, and the added resistance includes that.", "In r²SCAN and PBEsol and LAK this cell or the clean one lacks the second, refined self-consistent run, so their difference is less sure."]}}, {"guests_per_nm2": 2.58, "guests'_spacing_along_their_rows_and_between_those_A": [6.7, 5.8], "doubts": ["Some of these results are doubtful; see the notes after them."], "results": {"r²SCAN": {"specific_resistance_fOhm_m2": 0.157, "conductance_per_fOhm_m2": 0.9495, "perfect_crystal's_ballistic_conductance_per_fOhm_m2": 1.12, "percent_of_channels_reflected": 14.9, "percent_that_must_reflect_for_want_of_a_channel_at_the_same_wavevector_of_this_cell": 4.0, "program's_estimate_of_the_k_sum's_error_in_the_conductance_percent": 0.2}, "PBEsol": {"specific_resistance_fOhm_m2": 0.158, "conductance_per_fOhm_m2": 0.9473, "perfect_crystal's_ballistic_conductance_per_fOhm_m2": 1.11, "percent_of_channels_reflected": 15.0, "percent_that_must_reflect_for_want_of_a_channel_at_the_same_wavevector_of_this_cell": 4.0, "program's_estimate_of_the_k_sum's_error_in_the_conductance_percent": 0.2}, "LAK": {"specific_resistance_fOhm_m2": 0.158, "conductance_per_fOhm_m2": 0.9475, "perfect_crystal's_ballistic_conductance_per_fOhm_m2": 1.11, "percent_of_channels_reflected": 15.0, "percent_that_must_reflect_for_want_of_a_channel_at_the_same_wavevector_of_this_cell": 3.0, "program's_estimate_of_the_k_sum's_error_in_the_conductance_percent": 0.2}}, "clean_boundary's_specific_resistance_fOhm_m2": {"r²SCAN": 0.104, "PBEsol": 0.106, "LAK": 0.105}, "added_resistance_fOhm_m2": {"r²SCAN": 0.053, "PBEsol": 0.052, "LAK": 0.054}, "added_as_percent_of_the_clean": {"r²SCAN": 51, "PBEsol": 50, "LAK": 52}, "agreement": "All 3 methods with a value have it raise the resistance, by 50% to 52%.", "in_r²SCAN": {"guest's_neighbours_within_1.25_times_its_shortest_bonds_A": {"Cu": [2.47, 2.5, 2.51, 2.51, 2.51, 2.51, 2.51, 2.52, 2.52, 2.53, 2.53, 2.55]}, "widening_over_the_clean_boundary_A": -0.02, "grains'_slide_from_the_start_A": 0.88, "largest_change_in_a_distance_under_3.5_A_from_the_start_A": 0.89, "guest's_Bader_charge_e": -0.08}, "notes_on_the_results": {"doubts": ["From its start at the searched site the grains slid by 0.9 Å, and neighbours' distances changed by up to 0.9 Å. So the boundary has changed its form, and the added resistance includes that.", "In r²SCAN and PBEsol and LAK this cell or the clean one lacks the second, refined self-consistent run, so their difference is less sure."]}}], "the_boundary": {"about": "In r²SCAN, for the clean boundary in the periodic bicrystal. A bond joins atoms within 3.05 Å. An atom is disturbed if its neighbours lie, as a root mean square, over a tenth of the shortest bond from their places in either grain.", "lattice_constants_A": [3.576, 3.576, 3.576], "energy_J_m2": 0.41, "excess_volume_A3_per_A2": 0.11, "repeat's_area_A2": 38.8, "the_boundary's_plane_is": "no mirror or glide plane", "disturbed_atoms_per_nm2": 36.1, "net_bonds_missing_per_nm2": 5.2, "shortest_distances_A": {"bicrystal": {"Cu–Cu": 2.35}, "bulk": {"Cu–Cu": 2.53}}}, "structure_at_2.58_guests_per_nm2": {"guest's_place_among_the_atoms_between_counted_from_0": 47, "repeat_in_the_plane_A": [[6.6894, 0.0, 0.0], [3.3447, 5.7932, 0.0]], "lower_crystal": {"fills_the_heights_below_A": 3.157, "vectors_A": [[0.4778, -2.4828, 0.0], [2.3891, -0.8276, 0.0], [0.9556, -1.1035, 2.0644]], "atoms_A": [["Cu", 5.28, 5.748, 6.253]]}, "atoms_between_A": [["Cu", 0.979, 1.058, 4.189], ["Cu", 3.368, 0.23, 4.188], ["Cu", 9.101, 5.195, 4.188], ["Cu", 4.801, 4.368, 4.189], ["Cu", 7.19, 3.54, 4.189], ["Cu", 2.89, 2.713, 4.189], ["Cu", 5.279, 1.885, 4.188], ["Cu", 6.234, 0.781, 6.251], ["Cu", 3.844, 1.61, 6.252], ["Cu", 7.667, 4.919, 6.252], ["Cu", 1.456, 2.436, 6.255], ["Cu", 5.28, 5.748, 6.253], ["Cu", 5.755, 3.263, 6.254], ["Cu", 3.366, 4.093, 6.254], ["Cu", 4.799, 0.504, 8.312], ["Cu", 3.848, 5.473, 8.315], ["Cu", 6.234, 4.639, 8.317], ["Cu", 6.71, 2.156, 8.317], ["Cu", 8.619, 3.814, 8.32], ["Cu", 4.317, 2.991, 8.318], ["Cu", 2.414, 1.334, 8.322], ["Cu", 9.107, 5.197, 10.368], ["Cu", 5.261, 1.892, 10.371], ["Cu", 3.369, 0.216, 10.379], ["Cu", 4.802, 4.371, 10.384], ["Cu", 0.99, 1.059, 10.388], ["Cu", 7.179, 3.522, 10.39], ["Cu", 2.881, 2.721, 10.399], ["Cu", 6.216, 0.84, 12.392], ["Cu", 7.717, 4.869, 12.416], ["Cu", 3.792, 1.56, 12.434], ["Cu", 3.401, 4.129, 12.458], ["Cu", 5.289, 5.737, 12.471], ["Cu", 5.711, 3.261, 12.475], ["Cu", 1.458, 2.442, 12.492], ["Cu", 4.873, 4.476, 14.578], ["Cu", 6.809, 2.815, 14.604], ["Cu", 2.433, 3.661, 14.604], ["Cu", 2.042, 1.2, 14.605], ["Cu", 4.457, 2.036, 14.652], ["Cu", 7.226, 5.381, 14.663], ["Cu", 6.329, 0.293, 14.67], ["Cu", 6.312, 4.217, 16.67], ["Cu", 3.912, 3.393, 16.67], ["Cu", 1.087, 0.076, 16.676], ["Cu", 1.539, 2.549, 16.681], ["Cu", 5.835, 1.73, 16.693], ["Ni", 3.45, 0.923, 16.693], ["Cu", 8.687, 5.048, 16.694], ["Cu", 5.843, 5.6, 18.732], ["Cu", 2.97, 2.286, 18.735], ["Cu", 5.356, 3.117, 18.739], ["Cu", 3.447, 4.772, 18.738], ["Cu", 4.873, 0.633, 18.74], ["Cu", 7.743, 3.936, 18.743], ["Cu", 7.269, 1.456, 18.743], ["Cu", 4.879, 4.494, 20.801], ["Cu", 7.268, 5.32, 20.804], ["Cu", 6.311, 0.355, 20.803], ["Cu", 2.013, 1.182, 20.802], ["Cu", 4.4, 2.011, 20.803], ["Cu", 6.789, 2.837, 20.804], ["Cu", 2.49, 3.665, 20.802]], "upper_crystal": {"fills_the_heights_above_A": 21.835, "vectors_A": [[1.9113, -1.6552, 0.0], [2.3891, 0.8276, 0.0], [1.4334, -0.2759, 2.0644]], "atoms_A": [["Cu", 4.878, 4.492, 20.803]]}}, "notes_on_the_results": {"doubts": ["In r²SCAN the guest hardly binds to this boundary, if at all, so it wouldn't gather there. Its site lies 3.1 Å from the plane, inside a grain."]}, "run_times": ["r²SCAN relaxation between two leads, in our DFT code (105 atoms): 12 s on one H200.", "r²SCAN relaxation of a bicrystal and its third vector, in our DFT code, 2 runs (91 to 273 atoms): 26 to 47 s each on one H100.", "r²SCAN relaxation of a bicrystal and its third vector, in our DFT code, 2 runs (91 to 273 atoms): 94 to 842 s each on 32 vCPUs (AMD EPYC, AMD EPYC 9755).", "r²SCAN relaxation between two leads, in our DFT code, 2 runs (105 to 315 atoms): 195 to 1,172 s each on 32 vCPUs (AMD EPYC, AMD EPYC 9755).", "r²SCAN transmission in our DFT code, 2 runs (161 to 483 atoms): 283 to 1,330 s each on one H100.", "PBEsol transmission in our DFT code, 2 runs (161 to 483 atoms): 278 to 1,054 s each on one H100.", "LAK transmission in our DFT code, 2 runs (161 to 483 atoms): 260 to 3,633 s each on one H100.", "r²SCAN transmission in our DFT code (161 atoms): 2,654 s on 32 vCPUs (AMD EPYC).", "PBEsol transmission in our DFT code (161 atoms): 2,035 s on 32 vCPUs (AMD EPYC).", "LAK transmission in our DFT code (161 atoms): 4,911 s on 32 vCPUs (Intel Xeon)."]}